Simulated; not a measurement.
{"formula": "BaPd3Ag9", "space_group": "C2/m", "property": "orbital make-up of the electronic states", "method": {"name": "r²SCAN, with Löwdin's projections of the states", "program": "our DFT code", "known_error": "In our tests on 61 crystals, our DFT code and VASP agreed within 0.05 eV on a centre and 1 point on a share nine times in ten, but another choice of orbitals often changes a share by 10 to 60% of itself, and typically moves a centre by 0.1 eV, or by 0.3 for an early metal's d and 0.7 for a metal's p."}, "notes": ["Our DFT code projects the states on free atoms' orbitals, made orthogonal by Löwdin's method, and our own script averages over energy, so counts and shares are approximate.", "A shell's centre is the mean energy of the middle 80% of its filled states, over all its element's atoms, and its marks are the means around their 10% and 90% points. Its count includes its share of the bonds, so a formally empty shell has one too.", "Energies are from the Fermi level, and states are counted down to −12 eV, or −17 for Ba 5p. A shell may have gaps between its marks, so its centre is a mean and needn't be a level. Weight in a distant band can pull a mark far out, and the centre too.", "Densities of states are of both spins, and are converged to about 5%, except beside narrow peaks and in dips. Those at the Fermi level are averaged over about 0.1 eV, so beside a steep edge they take in its tail.", "The empty d shell of Ba is projected on for the shares, and not for the counts.", "The d shell of Ba is wide enough to take in part of the neighbours' states, so its weight at the Fermi level can be too high.", "These states are calculated without spin–orbit coupling, which would split Ba 5p."], "caution": "Some of these results are doubtful; see the notes after them.", "structure": {"cell": {"a": 5.509, "b": 13.381, "c": 7.17, "beta": 110.89}, "sites": [["Ba", "2a", 0, 0, 0], ["Pd", "2c", 0, 0, 0.5], ["Pd", "4e", 0.25, 0.25, 0], ["Ag", "2d", 0, 0.5, 0.5], ["Ag", "8j", 0.1112, 0.3855, 0.2271], ["Ag", "8j", 0.1558, 0.1782, 0.3502]], "relaxed_in": "r²SCAN", "starting_structure": "a calculated one from the Alexandria database"}, "values": {"filled_shells": {"Ba 5p": {"electrons_per_atom": 6.0, "centre_eV": -13.7, "lower_mark_eV": -13.7, "upper_mark_eV": -13.2}, "Pd 4d": {"electrons_per_atom": 9.6, "centre_eV": -2.35, "lower_mark_eV": -4.8, "upper_mark_eV": -1.2}, "Ag 4d": {"electrons_per_atom": 9.9, "centre_eV": -4.66, "lower_mark_eV": -5.8, "upper_mark_eV": -3.2}}, "states_at_the_fermi_level_per_eV_per_atom": 0.29, "mean_states_per_eV_per_atom_in_ranges_from_the_fermi_level": {"−1.5 to 0 eV": 0.44, "−0.3 to 0 eV": 0.31, "0 to 0.3 eV": 0.3, "0 to 1.5 eV": 0.3}, "shares_at_the_fermi_level_percent": {"Pd 4d": 19, "Ba 5d": 10, "Ag 4d": 9, "the rest": 61}, "states_at_the_fermi_level_per_eV_per_atom_of_its_element": {"Ba 5d": 0.37, "Pd 4d": 0.24, "Ag 4d": 0.039}}, "ground_state": {"method": "r²SCAN", "program": "our DFT code", "energy_above_hull_meV_per_atom": 29, "magnetic_order": "none"}, "notes_on_the_results": {"notes": ["Within 1.5 eV of the Fermi level the density of states, per eV and atom and averaged over about 0.1 eV, is highest (0.81) at the lower end of that range. Within 1.5 eV of the Fermi level it is lowest (0.21) at −0.60 eV.", "The rest of the states lies in shells that aren't named, such as most elements' outer s, or in no orbital, as between the atoms. At the Fermi level it is so large that the named shells are a poor description. Most metals' empty p shells aren't projected on, so their neighbours' counts and shares take in part of that weight."]}, "run_times": {"this_property": ["Our DFT code, r²SCAN single point with density of states, 2 runs (13 atoms, 384 k-points, 1,960-point k-mesh for the density of states): 1.7 to 1.8 min each on 16 vCPUs (AMD EPYC).", "Of these, the runs added for the analysis of the shells (methods run: r²SCAN) used 27 vCPU-minutes.", "Of these, the runs added for the analysis of the Fermi level (methods run: r²SCAN) used 28 vCPU-minutes.", "A calculation may also rest on runs that weren't added for it."]}}